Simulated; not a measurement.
{"formula": "Nb3AuZn", "space_group": "P2_13", "property": "Mössbauer parameters", "of": {"nucleus": "197Au"}, "method": {"name": "r²SCAN", "program": "dft", "known_error": "Those of linear gold(I) were 11 to 38% too small, and those of square-planar gold(III) up to 1.9 mm/s off, most of all where the measured one is near zero."}, "notes": ["Spin–orbit coupling is left out, which can move the gradients at and beside Au. In our tests it moved some heavy elements' by next to nothing, and Bi's in Bi₂Se₃ by over half.", "The line was fitted to shifts from −1.47 to +2.45 mm/s, so one outside that range may be further off."], "values": {"sites": {"Au": {"isomer_shift_mm_per_s": null, "quadrupole_splitting_mm_per_s": -1.33, "Vzz_1e21_V_per_m2": -12.5, "asymmetry": 0, "Vzz_axis": "along ⟨111⟩"}}}, "structure": {"cell": {"a": 6.966}, "sites": [["Nb", "12b", 0.0429, 0.1298, 0.7983], ["Au", "4a", 0.5644, 0.5644, 0.5644], ["Zn", "4a", 0.1864, 0.1864, 0.1864]], "relaxed_in": "r²SCAN", "starting_structure": "a calculated one from the Materials Project"}, "ground_state": {"method": "r²SCAN", "program": "dft", "energy_above_hull_meV_per_atom": 50, "magnetic_order": "none"}, "notes_on_the_results": {"notes": ["The parameters are for atoms at rest. Velocities are for the γ ray of 77.3 keV. The splitting has the sign of eQVzz, for the ground level's tabulated quadrupole moment Q of +547 mb (Stone, IAEA, INDC(NDS)-0833, 2021).", "At Au the isomer shift comes out as +4.67 mm/s.", "By Löwdin's projections in the DFT code, Au's d orbitals hold 9.50 electrons, and dxy + dx²−y² − (dxz + dyz)/2 − dz² is +0.02, with z along the axis of Vzz. These counts move charge from anions to cations, so they compare only between sites with like neighbours, and to about 0.03 electron. A positive imbalance makes Vzz more positive, but uneven p orbitals, which aren't counted, often outweigh it.", "The isomer shift is against a source in Pt, from the density at the nucleus by a straight line that is fitted to the measured shifts of 12 sites. It misses those by nearly a fifth of their range, so the shift isn't given as a value."]}, "run_times": {"this_property": ["r²SCAN single point with electric field gradients (20 atoms, 9×9×9 k-mesh): 4.9 min on 4 vCPUs (Intel Xeon).", "r²SCAN single point with electric field gradients on a coarser k-mesh as a check (20 atoms, 250 k-points): 46 s on 4 vCPUs (Intel Xeon).", "r²SCAN single point (20 atoms, 250 k-points): 51 s on 4 vCPUs (Intel Xeon).", "Together these used 26 vCPU-minutes."]}}